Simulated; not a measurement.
{"formula": "Y3Ir3Si2", "space_group": "Pnma", "property": "electric field gradients and quadrupole couplings", "method": {"name": "r²SCAN", "program": "dft", "known_error": "These runs use's own PAW data, which differ from the ground state's."}, "notes": ["The gradients are for atoms at rest. Vzz is the tensor's principal value of largest size. A coupling is the size of eQVzz/h, for the isotope's tabulated quadrupole moment Q (Stone, IAEA, INDC(NDS)-0833, 2021). A site's number counts its element's sites in the structure's order.", "Spin–orbit coupling is left out, which can move the gradients at and beside Ir. In our tests it moved some heavy elements' by next to nothing, and Bi's in Bi₂Se₃ by over half."], "caution": "Some of these results are doubtful; see the notes after them.", "values": {"sites": {"Y1": {"Vzz_1e21_V_per_m2": 6.28, "asymmetry": 0.38}, "Y2": {"Vzz_1e21_V_per_m2": 4.42, "asymmetry": 0.64}, "Ir1": {"Vzz_1e21_V_per_m2": -37.2, "asymmetry": 0.77, "Vzz_axis": "along b", "isotope": "191Ir", "quadrupole_coupling_size_MHz": 735, "highest_NQR_line_MHz": 402}, "Ir2": {"Vzz_1e21_V_per_m2": 19.2, "asymmetry": 0.74, "Vzz_axis": "at 78° to its shortest bond (to Si)", "isotope": "191Ir", "quadrupole_coupling_size_MHz": 379, "highest_NQR_line_MHz": 206}, "Si": {"Vzz_1e21_V_per_m2": 2.05, "asymmetry": 0.91}}}, "structure": {"cell": {"a": 7.557, "b": 14.709, "c": 5.537}, "sites": [["Y", "4c", 0.1717, 0.25, 0.0971], ["Y", "8d", 0.0269, 0.1078, 0.6325], ["Ir", "4c", 0.3219, 0.25, 0.5819], ["Ir", "8d", 0.1669, 0.0401, 0.1024], ["Si", "8d", 0.1251, 0.602, 0.8777]], "relaxed_in": "r²SCAN", "starting_structure": "a calculated one from the Alexandria database"}, "ground_state": {"method": "r²SCAN", "program": "dft", "energy_above_hull_meV_per_atom": 0, "magnetic_order": "none"}, "notes_on_the_results": {"notes": ["By Löwdin's projections in the DFT code, Ir1's d orbitals hold 8.17 electrons, and dxy + dx²−y² − (dxz + dyz)/2 − dz² is +0.10, with z along the axis of Vzz; Ir2's d orbitals hold 8.15 electrons, and dxy + dx²−y² − (dxz + dyz)/2 − dz² is −0.20, with z along the axis of Vzz. These counts move charge from anions to cations, so they compare only between sites with like neighbours, and to about 0.03 electron. A positive imbalance makes Vzz more positive, but uneven p orbitals, which aren't counted, often outweigh it.", "The gradient at Ir1 and Ir2 is less sure than the known error says.", "At Y1, Y2 and Si, a coarser mesh of k-points may change the gradient by up to a quarter, or by 0.04 × 10²¹ V/m² where it is small.", "Where the asymmetry is near 1, Vzz's sign and axis say little."]}, "run_times": {"this_property": ["r²SCAN single point with electric field gradients (32 atoms, 180 k-points): 5.5 min on 4 vCPUs (Intel Xeon).", "r²SCAN single point with electric field gradients on a coarser k-mesh as a check (32 atoms, 80 k-points): 72 s on 4 vCPUs (Intel Xeon).", "r²SCAN single point (32 atoms, 168 k-points): 71 s on 16 vCPUs (Intel Xeon).", "Together these used 46 vCPU-minutes."]}}